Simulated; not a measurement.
{"film": "amorphous HfAl₂O₅", "guest": "Co", "charge": "+2", "method": "Plane-wave PAW DFT in our DFT code, at Γ, in fixed periodic cells with one added atom of the guest. Many starts were proposed by a learned potential, and r²SCAN found every structure here, with a cutoff of 330 eV, coarse grids and a held total spin. Energies are single points at those structures, with a free spin and the program's search for lower electronic states, in r²SCAN, r²SCAN+rVV10 and PBEsol at 570 eV, and in HSE06 and DD-PBE0 at 510 eV. (The cutoffs are smooth, and the program's warnings quote their upper ends, 10% higher.) Another method may prefer another site, spin or path than r²SCAN's. DD-PBE0 is PBE0 with 1/ε∞ of exact exchange, here 0.3. A full shell with a wide gap was tested for a magnetic state only in r²SCAN. There is no spin–orbit coupling, and no thermal or zero-point term. A cell's highest filled and lowest empty Kohn–Sham levels are given where they lie at the guest, shifted for its images, which can put them outside the gap.", "cells": "The film is modelled by 6 periodic cells, with no surface, which were chosen from 8 for a low energy and a wide gap. First the learned potential PET-MAD-S 1.6 quenched them from the melt at a median rate of about 70 K/ps, with springs to keep hot anions from pairing. r²SCAN, in an earlier build of our DFT code, then aged each by keeping whichever of over 100 local disturbances lowered it, and r²SCAN+rVV10 relaxed it to zero stress. This record uses 2 of them.", "check_against_measurements": "This film and charge haven't been checked. In the method's main check, which it missed, singly charged ions' barriers in SiO₂ and As₂Se₃ were about a quarter too low. Six looser comparisons were from 56% too low to 31% too high, and four disputed or doubtful measurements were missed by factors of 2 to 9.", "known_errors": "Cells' barriers scatter by a median 21% of their mean. A missed chain leaves a barrier too high, and a missed site too low. Searched twice as hard from another seed, 11 barriers under 2.8 eV moved by a mean of 7% (37% at worst). Higher ones are usually too high: 11 moved by a mean of 12% (39% at worst), mostly downwards. The RPA, at r²SCAN's structures, differed from 113 full shells' barriers by a mean of 4%, and VASP's r²SCAN from 14 barriers by 1%. In cells four times as large, 9 barriers at charge +1 moved by a mean of 1.4%, and 3 other saddles weren't found again. Real films have rarer and deeper traps, and other defects, than a few small cells do.", "film_alone": {"atoms_in_a_cell": {"Al": 28, "Hf": 14, "O": 70}, "density_g_per_cm3": 5.83, "r²SCAN_permittivity_at_Γ_as_a_median_of_three_cells": {"static": 13.56, "optical": 3.38}, "gap_at_Γ_eV": {"r²SCAN": 4.77, "r²SCAN+rVV10": 4.72, "PBEsol": 4.12, "HSE06": 5.89, "DD-PBE0": 7.15}}, "definitions": "A cell's barrier is the highest top on the lowest chain of hops found that takes the guest from its lowest site to a site at least 10 Å away, and counts from the lowest site. The search, in r²SCAN, pulled the guest from the low sites in many directions, ran elastic bands between some of them, converged the saddles that mattered, and relaxed to both sides of each. The other methods were run only at the first site and r²SCAN's one or two highest tops, so they can miss their own highest. It's that atom's own barrier, with no field and no other defect. The charge is the whole cell's, and the barrier has no correction for its images. The film's strain energy is that of its atoms as they stand, with the guest taken away, over the untouched film. Its lasting change compares the last site with the first, each emptied and relaxed. Two of the film's atoms count as bonded up to 0.33 Å over their covalent radii's sum, unless both are Si, Ge, B or P and they share two or more N, O or C neighbours. A bond is listed as broken or made only if their distance also changes by over 0.5 Å, and a metal's contacts with metals, Si or Ge aren't listed.", "this_charge's_mean_energy_over_the_stablest_at_mid-gap_eV": {"r²SCAN": 0.0, "HSE06": 0.0}, "mean_barrier_eV": {"r²SCAN": 2.46, "r²SCAN+rVV10": 2.48, "PBEsol": 2.11, "HSE06": 2.39, "DD-PBE0": 2.43}, "methods_spread_percent_of_r²SCAN's": 15, "methods_agree_on_the_cells'_order": true, "rates": {"about": "log₁₀ of the rate a second of such a move, from each method's mean barrier, with an assumed prefactor of 10¹³ a second, no field, and the film and the charge unchanged. An error of 0.2 eV is 1.5 powers of ten at 400 °C.", "100 °C": {"r²SCAN": -20.2, "r²SCAN+rVV10": -20.5, "PBEsol": -15.5, "HSE06": -19.3, "DD-PBE0": -19.8, "r²SCAN's_slowest_and_fastest_cells": [-24.7, -15.8]}, "400 °C": {"r²SCAN": -5.4, "r²SCAN+rVV10": -5.6, "PBEsol": -2.8, "HSE06": -4.9, "DD-PBE0": -5.2, "r²SCAN's_slowest_and_fastest_cells": [-7.9, -3.0]}}, "by_cell": {"cell 1": {"search": "5 paths that a learned potential proposed, 227 pulls and 6 bands met 113 sites and 33 converged saddles, in 8,254 force calls, of which the last 3,753 gained little or nothing.", "barrier_eV": {"r²SCAN": 2.13, "r²SCAN+rVV10": 2.2, "PBEsol": 1.92, "HSE06": 1.97, "DD-PBE0": 1.99}, "r²SCAN": {"lowest_site": {"film's_bonds_changed": {"broken": {"Al–O": 10, "Hf–O": 5}, "made": {"Al–O": 4, "Hf–O": 8}}, "neighbours_Å": "O 1.93, O 2.03, O 2.03, O 2.18, O 2.18", "guest's_Bader_charge_e": 1.32, "cell's_moment_μB": 3.0, "guest's_Hirshfeld_moment_μB": 2.61, "highest_filled_level": {"over_the_film's_valence_edge_eV": 1.0, "share_on_the_guest": 0.83}, "lowest_empty_level": {"over_the_film's_valence_edge_eV": 3.49, "share_on_the_guest": 0.82}}, "highest_top": {"distance_from_the_lowest_site_Å": 2.2, "film's_bonds_changed_since_then": {"broken": {"Al–O": 5, "Hf–O": 8}, "made": {"Al–O": 10, "Hf–O": 5}}, "neighbours_Å": "O 1.80, O 1.90, O 2.06, O 2.42, Al 2.77", "guest's_Bader_charge_e": 1.31, "cell's_moment_μB": 3.0, "guest's_Hirshfeld_moment_μB": 2.59, "highest_filled_level": {"over_the_film's_valence_edge_eV": 0.83, "share_on_the_guest": 0.8}, "lowest_empty_level": {"over_the_film's_valence_edge_eV": 2.6, "share_on_the_guest": 0.8}, "film's_strain_energy_eV": 3.92, "atoms_within_3.6_Å_of_the_guest_xyz": "O -1.48 0.57 -0.85; O 1.83 -0.34 0.41; O -0.37 -0.05 2.03; O 0.28 2.32 -0.62; O 0.58 -0.09 -2.55; Al 1.17 1.51 -2.01; Al -1.64 2.33 -0.48; Hf 1.49 -0.69 2.43; O -0.11 -2.73 -1.76; Al -3.18 0.24 -0.89; O -2.03 -2.28 1.43; O -3.16 0.45 1.12; Hf -2.18 -0.68 2.54; O 0.64 -3.26 1.33"}, "hops": [{"top_eV": 0.61, "neighbours_at_the_top_Å": "O 1.91, O 2.00, O 2.04, O 2.16, O 2.18", "next_site_eV": 0.27, "neighbours_there_Å": "O 1.92, O 1.98, O 2.03, O 2.16, O 2.20", "guest_moves_Å": 0.1, "film's_largest_move_Å": 1.1}, {"top_eV": 2.13, "neighbours_at_the_top_Å": "O 1.80, O 1.90, O 2.06, O 2.42, Al 2.77", "next_site_eV": 1.32, "neighbours_there_Å": "O 1.92, O 2.04, O 2.09, O 2.18, O 2.33, O 2.43, Al 2.57", "guest_moves_Å": 3.9, "film's_largest_move_Å": 1.9, "lesser_sites_passed": 7}, {"top_eV": 1.66, "neighbours_at_the_top_Å": "O 1.86, O 1.98, O 2.01, O 2.13", "next_site_eV": 0.98, "neighbours_there_Å": "O 1.96, O 2.01, O 2.03, O 2.10, O 2.17, Al 2.50", "guest_moves_Å": 3.1, "film's_largest_move_Å": 1.5, "lesser_sites_passed": 5}, {"top_eV": 2.04, "next_site_eV": 0.62, "neighbours_there_Å": "O 2.09, O 2.12, O 2.28, O 2.30, O 2.32, O 2.38", "guest_moves_Å": 5.1, "film's_largest_move_Å": 1.1, "lesser_sites_passed": 2}, {"top_eV": 1.2, "top_is": "the highest point of a pull or a band, as no saddle converged", "neighbours_at_the_top_Å": "O 2.05, O 2.10, O 2.17, O 2.23, O 2.23", "next_site_eV": 0.58, "guest_moves_Å": 0.1, "film's_largest_move_Å": 0.5, "lesser_sites_passed": 3}, {"top_eV": 1.04, "neighbours_at_the_top_Å": "O 1.94, O 1.95, O 2.05, O 2.17", "next_site_eV": 0.92, "guest_moves_Å": 2.1, "film's_largest_move_Å": 0.6}], "film's_bonds_changed_at_the_end": {"broken": {"Al–O": 2, "Hf–O": 4}, "made": {"Al–O": 5, "Hf–O": 3}}, "lasting_change_in_the_film_eV": -0.4}}, "cell 2": {"search": "6 paths that a learned potential proposed, 725 pulls and 27 bands met 154 sites and 47 converged saddles, in 20,286 force calls, of which the last 4,061 gained little or nothing. It had gone on from a lower site that was found after it first ended.", "barrier_eV": {"r²SCAN": 2.79, "r²SCAN+rVV10": 2.77, "PBEsol": 2.31, "HSE06": 2.82, "DD-PBE0": 2.86}, "r²SCAN": {"lowest_site": {"film's_bonds_changed": {"broken": {"Al–O": 1, "Hf–O": 4}, "made": {"Al–O": 2, "Hf–O": 1}}, "cell's_moment_μB": 3.0, "guest's_Hirshfeld_moment_μB": 2.6, "highest_filled_level": {"over_the_film's_valence_edge_eV": 0.93, "share_on_the_guest": 0.78}, "lowest_empty_level": {"over_the_film's_valence_edge_eV": 2.95, "share_on_the_guest": 0.83}, "film's_strain_energy_eV": 2.53}, "highest_top": {"distance_from_the_lowest_site_Å": 5.1, "film's_bonds_changed_since_then": {"broken": {"Al–O": 4, "Hf–O": 1}, "made": {"Al–O": 3, "Hf–O": 6}}, "neighbours_Å": "O 1.87, O 1.91, O 1.96, O 2.40, O 2.41", "guest's_Bader_charge_e": 1.23, "cell's_moment_μB": 3.0, "guest's_Hirshfeld_moment_μB": 2.53, "highest_filled_level": {"over_the_film's_valence_edge_eV": 0.37, "share_on_the_guest": 0.78}, "lowest_empty_level": {"over_the_film's_valence_edge_eV": 2.38, "share_on_the_guest": 0.81}, "film's_strain_energy_eV": 3.95}, "hops": [{"neighbours_at_the_top_Å": "O 1.89, O 2.06, O 2.08, O 2.49, O 2.51", "neighbours_there_Å": "O 1.91, O 2.12, O 2.18, O 2.21, O 2.26", "guest_moves_Å": 2.4, "film's_largest_move_Å": 1.5, "lesser_sites_passed": 2}, {"neighbours_there_Å": "O 1.87, O 1.87, O 1.92", "guest_moves_Å": 2.1, "film's_largest_move_Å": 0.9, "lesser_sites_passed": 1}, {"neighbours_at_the_top_Å": "O 1.89, O 2.10, O 2.10, O 2.40", "neighbours_there_Å": "O 1.90, O 2.00, O 2.05, O 2.06, O 2.12", "guest_moves_Å": 2.5, "film's_largest_move_Å": 1.0, "lesser_sites_passed": 4}, {"neighbours_at_the_top_Å": "O 1.87, O 2.03, O 2.06, O 2.32", "neighbours_there_Å": "O 1.85, O 2.04, O 2.12, O 2.14", "guest_moves_Å": 1.1, "film's_largest_move_Å": 0.9, "lesser_sites_passed": 1}, {"neighbours_at_the_top_Å": "O 1.87, O 1.91, O 1.96, O 2.40, O 2.41", "neighbours_there_Å": "O 1.90, O 2.05, O 2.20, O 2.24, O 2.34", "guest_moves_Å": 6.6, "film's_largest_move_Å": 1.5, "lesser_sites_passed": 3}, {"neighbours_at_the_top_Å": "O 1.93, O 1.94, O 1.99, O 2.37, Al 2.39, O 2.42", "guest_moves_Å": 4.8, "film's_largest_move_Å": 0.3, "lesser_sites_passed": 1}], "film's_bonds_changed_at_the_end": {"broken": {"Al–O": 2, "Hf–O": 1}, "made": {"Al–O": 1, "Hf–O": 4}}, "lasting_change_in_the_film_eV": -0.3}}}, "run_times": ["further relaxations at one charge, in r²SCAN at the searches' cutoff, in our DFT code (113 atoms): 4,934 s on 16 vCPUs (Intel Xeon).", "a stretch of the search for hops, in r²SCAN at the searches' cutoff, in our DFT code, 6 runs (113 atoms): 1,154 to 3,425 s each on one H100.", "searches for saddles and their ends with a learned potential, and not DFT, 6 runs (113 atoms): 426 to 618 s each on one shared H100.", "saddles from proposed paths, in r²SCAN at the searches' cutoff, in our DFT code, 3 runs (113 atoms): 166 to 362 s each on one H100.", "single points in r²SCAN, with the search for lower states, in our DFT code, 8 runs (112 to 113 atoms): 69 to 1,799 s each on 8 vCPUs (AMD EPYC, AMD EPYC 9755, Intel Xeon).", "single points in r²SCAN, then r²SCAN+rVV10, then PBEsol, with the search for lower states, in our DFT code, 5 runs (113 atoms): 309 to 659 s each on 8 vCPUs (AMD EPYC, AMD EPYC 9755).", "single points in HSE06, then DD-PBE0, with the search for lower states, in our DFT code, 5 runs (113 atoms): 40 to 51 s each on one H100.", "relaxations of the film with the guest taken out, in r²SCAN at the searches' cutoff, in our DFT code, 3 runs (112 atoms): 209 to 561 s each on 4 vCPUs (AMD EPYC 9755).", "further relaxations at one charge, in r²SCAN at the searches' cutoff, in our DFT code (113 atoms): 154 s on one H100.", "bands that could complete a lower chain, in r²SCAN at the searches' cutoff, in our DFT code (113 atoms): 77 s on one H100."]}